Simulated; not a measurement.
{"formula": "BaRh2P2", "space_group": "C2/c", "property": "Bader charges", "method": {"name": "r²SCAN, with Bader's analysis of the density", "program": "our DFT code", "known_error": "In our tests on over 100 crystals, our DFT code's and VASP's mean charges of an element differed by 0.01 e in the median, and by about 0.3 e at most, in perchlorates, where our DFT code's match a calculation with all the electrons."}, "notes": ["A Bader charge is not an oxidation state: in a salt it's usually smaller, and in an alloy it also counts how the atoms share the space.", "Our own script averages the atoms' charges, and gives any maximum of the density on a bond between two like atoms of a non-metal or metalloid to those atoms.", "Electrons between the atoms, as in an electride, count as an atom's unless the density has a maximum there."], "caution": "The crystal's structure or ground state is in some doubt; see the notes after the results.", "values": {"mean_charges_e": {"Ba": 1.32, "Rh": -0.32, "P": -0.34}, "mean_basin_volumes_Å3": {"Ba": 25.5, "Rh": 19.0, "P": 18.0}}, "structure": {"cell": {"a": 10.551, "b": 6.786, "c": 7.5, "beta": 132.21}, "sites": [["Ba", "4e", 0, 0.1098, 0.25], ["Rh", "8f", 0.1169, 0.3948, 0.7146], ["P", "8f", 0.1798, 0.3524, 0.0817]], "relaxed_in": "r²SCAN", "starting_structure": "a calculated one from the Open Quantum Materials Database"}, "ground_state": {"method": "r²SCAN", "program": "our DFT code", "energy_above_hull_meV_per_atom": 12, "magnetic_order": "none"}, "notes_on_the_results": {"notes": ["The remaining notes are on the crystal's structure and ground state.", "The crystal lies 12 meV per atom above another structure of this formula, one from the Materials Project in space group I4/mmm."]}, "run_times": {"this_property": ["Our DFT code, r²SCAN single point with Bader charges (10 atoms, 500 k-points): 14 s on 16 vCPUs (AMD EPYC)."]}}